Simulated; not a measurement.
{"formula": "Ag5BiSe5", "space_group": "C2/m", "property": "Bader charges", "method": {"name": "r²SCAN, with Bader's analysis of the density", "program": "our DFT code", "known_error": "In our tests on over 100 crystals, our DFT code's and VASP's mean charges of an element differed by 0.01 e in the median, and by about 0.3 e at most, in perchlorates, where our DFT code's match a calculation with all the electrons."}, "notes": ["Sites are numbered by element in the order of the structure's list, and are given only where an element's atoms differ by 0.05 e or more.", "A Bader charge is not an oxidation state: in a salt it's usually smaller, and in an alloy it also counts how the atoms share the space.", "Our own script averages the atoms' charges, and gives any maximum of the density on a bond between two like atoms of a non-metal or metalloid to those atoms.", "Electrons between the atoms, as in an electride, count as an atom's unless the density has a maximum there.", "The values leave out spin–orbit coupling."], "values": {"mean_charges_e": {"Ag": 0.37, "Bi": 1.16, "Se": -0.61}, "charges_of_unlike_sites_e": {"Se1": -0.67, "Se2": -0.61, "Se3": -0.57}, "mean_basin_volumes_Å3": {"Ag": 21.9, "Bi": 21.5, "Se": 25.3}}, "structure": {"cell": {"a": 12.384, "b": 5.533, "c": 7.917, "beta": 108.3}, "sites": [["Ag", "2a", 0, 0, 0], ["Ag", "4i", 0.3347, 0, 0.6757], ["Ag", "4i", 0.347, 0, 0.1613], ["Bi", "2c", 0, 0, 0.5], ["Se", "2d", 0, 0.5, 0.5], ["Se", "4i", 0.1591, 0, 0.3031], ["Se", "4i", 0.175, 0, 0.8449]], "relaxed_in": "r²SCAN", "starting_structure": "a calculated one from the Alexandria database"}, "ground_state": {"method": "r²SCAN", "program": "our DFT code", "energy_above_hull_meV_per_atom": 82, "magnetic_order": "none"}, "run_times": {"this_property": ["Our DFT code, r²SCAN single point with Bader charges (11 atoms, 405 k-points): 21 s on 16 vCPUs (AMD EPYC)."]}}